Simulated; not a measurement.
{"material": "amorphous SiO₂/largely crystalline HfO₂ with an oxide layer of 75% Ta and 25% Ba", "family": "dipole layers between amorphous silica and largely crystalline hafnia", "design": {"dopant": "Ta", "codopant": "Ba", "share": 25}, "added_cations_1e14_per_cm2": {"Ba": 1.81, "Ta": 5.44}, "method": "Learned potentials made this structure. NEP89 quenched the two films, and PET-MAD relaxed them, and then, with every mass set to 25 u, melted the middle of the stack at 5000 K, held it at 3200 K for 4.5 ps, cooled it to 1400 K in 9 ps and then to 100 K, and relaxed it. r²SCAN at 500 eV (PAW, Γ point, dipole correction) then relaxed it for up to 12 steps, towards 0.12 eV/Å. Atoms tagged 0 stayed where the potentials put them, and those tagged 2 moved as one body. The undoped stacks' and crystalline oxides' values were calculated beforehand in the DFT code, with the same PAW files. A threshold shift is the vacuum step of a blank, which is the same stack with a layer of HfO₂, less this stack's.", "check_against_measurements": "This method missed its check: for six elements, differences between mean shifts were 0.32 V off, where 0.25 was allowed and predicting no change gives 0.44. That supports a large change's direction, and not its size. The other quantities are unchecked. No measured shift was compared for Ba.", "limits": "There is no silicon channel, gate metal or fixed charge, and the layer was put at the interface by hand. The potentials have no explicit long-range electrostatics. PET-MAD's energies favour large dipoles more than r²SCAN's do, so it probably exaggerates differences between layers. The slab's free faces can set its gap. The melt's height is fixed by an assumed volume for each oxide, which the added thickness mostly repeats.", "note": "This is one small glass. Its step scatters from glass to glass by 0.6 to 1.2 V, depending on the layer, so only the mean of many is a prediction. A state's shares are as the DFT code divides it among the atoms, and another division would give other shares.", "zero_of_the_shifts": "The blank only adds HfO₂ to HfO₂, which should shift nothing, yet its vacuum step lies 0.26 ± 0.05 V from that of the stack with no layer, for an unknown cause. So the zero of these shifts is unsure by about that much, and those from the blank were mostly more negative than the measured ones.", "threshold_shift_of_all_cells_V": {"mean": -0.51, "standard_error": 0.082, "cells": 127, "mean_from_the_stack_with_no_layer": -0.246}, "r2SCAN": {"vacuum_step_hafnia_less_silica_eV": 0.299, "slab_gap_eV": 2.94, "highest_filled_state_shares": {"Si": 0.0, "O": 0.95, "Hf": 0.05, "Ta": 0.0, "Ba": 0.0}, "lowest_empty_state_shares": {"Si": 0.01, "O": 0.42, "Hf": 0.09, "Ta": 0.48, "Ba": 0.01}, "threshold_shift_V": -2.078, "largest_force_left_eV_per_angstrom": 0.108, "dopants": {"Ba": {"effective_coordination_number": 5.76, "oxygen_bond_angstrom": 2.685, "share_of_its_oxygens_on_Si": 0.09, "share_of_its_oxygens_on_Hf": 0.55}, "Ta": {"effective_coordination_number": 4.53, "oxygen_bond_angstrom": 1.906, "share_of_its_oxygens_on_Si": 0.23, "share_of_its_oxygens_on_Hf": 0.45}}, "Si_O_Si_bridges": 44, "oxygens_on_one_Si": 8, "O_O_bonds": 0}, "structure_from_the_learned_potentials": {"cell_angstrom": [10.5, 10.5, 30.0], "elements": "Si O O Si O O O O O O O O O O Si O O O O Si O Si O Si O O O Si O O Si O Si Si O O O O O Si O O Si Si Si Si Si O O O O O O Si Si O O O Si Si Si Si O O O O O O Si Si O O O O O Hf O O Hf Hf O O O Hf Hf O Hf O Hf O O Hf O O O O O O O O O O Hf Hf O Hf O Hf Hf Hf O O Hf O O O O O O O O Hf O O O O O O Hf O O Hf O Hf Hf O Hf O Hf Hf Hf O O O O Ta O Ta O Ba O O Ta O O O Ta O O Ta O O O O Ba O O Ta O", "tags": "0110000011001011011111110101001001100110111010111110011011000011000001101222211212122212221112222212212111211111211122111211212112221111222121221111111111111111111111111", "positions_angstrom": [[5.218, 5.362, 8.073], [9.796, 7.75, 11.796], [8.615, 3.603, 9.38], [4.324, 3.213, 6.184], [1.137, 1.319, 6.0], [6.629, 0.207, 6.202], [0.399, 10.289, 8.154], [4.559, 6.758, 7.514], [1.729, 6.379, 11.444], [0.471, 3.557, 16.959], [2.836, 3.386, 5.542], [2.194, 7.564, 6.73], [1.033, 8.367, 9.902], [7.838, 1.337, 8.319], [2.158, 2.446, 9.398], [7.914, 6.01, 9.965], [4.456, 1.588, 6.313], [9.077, 9.266, 9.849], [5.667, 6.965, 11.482], [8.934, 1.231, 12.261], [5.405, 5.268, 9.649], [4.06, 10.183, 9.421], [3.153, 1.109, 9.529], [6.528, 2.911, 11.916], [0.028, 6.51, 5.581], [9.02, 10.152, 12.51], [10.154, 7.907, 7.735], [0.9, 7.773, 11.383], [5.563, 3.87, 5.308], [4.366, 4.037, 7.606], [0.959, 2.468, 11.975], [4.326, 9.26, 6.361], [7.028, 4.199, 6.01], [9.094, 5.117, 9.182], [6.682, 4.537, 11.871], [3.38, 8.829, 8.726], [7.637, 2.713, 6.218], [4.705, 9.569, 10.813], [3.329, 4.747, 13.434], [1.472, 2.885, 6.278], [2.426, 3.985, 10.091], [7.172, 8.867, 11.482], [5.613, 8.592, 11.814], [0.607, 7.782, 6.411], [1.286, 4.942, 10.822], [0.201, 0.11, 6.532], [8.754, 8.967, 11.417], [5.173, 2.372, 12.571], [10.262, 1.888, 12.888], [7.716, 2.194, 12.836], [5.228, 8.849, 13.358], [1.792, 2.91, 7.87], [9.182, 0.542, 6.221], [6.475, 5.75, 10.759], [7.977, 2.17, 9.636], [9.522, 5.233, 7.631], [6.558, 2.357, 10.403], [0.945, 1.993, 10.418], [10.381, 8.952, 8.967], [7.81, 1.194, 6.718], [5.103, 0.162, 6.754], [3.623, 8.076, 7.3], [0.015, 5.347, 9.912], [8.909, 1.381, 10.67], [5.194, 0.178, 8.362], [0.514, 9.245, 5.697], [6.644, 5.122, 7.305], [0.252, 3.848, 5.805], [9.777, 5.136, 6.044], [1.378, 4.871, 17.261], [2.372, 2.094, 12.639], [8.309, 4.967, 5.322], [0.212, 8.949, 17.125], [5.46, 8.458, 22.868], [5.462, 5.739, 22.683], [1.964, 6.993, 24.265], [1.963, 5.74, 22.683], [7.135, 4.759, 17.049], [8.875, 5.84, 20.618], [5.458, 1.738, 24.256], [7.261, 9.872, 21.05], [3.708, 0.445, 24.621], [6.313, 6.936, 18.434], [7.209, 9.576, 23.153], [0.211, 4.33, 23.171], [1.958, 3.213, 22.874], [3.586, 8.665, 19.111], [7.207, 2.885, 24.691], [8.957, 1.738, 24.259], [8.96, 3.216, 22.878], [6.93, 1.817, 20.136], [3.864, 5.825, 15.006], [3.883, 1.827, 20.532], [7.209, 8.14, 24.687], [1.954, 0.489, 22.67], [8.964, 5.744, 22.689], [8.957, 0.491, 22.67], [1.962, 8.46, 22.867], [4.329, 7.252, 20.184], [0.208, 2.884, 24.692], [5.458, 0.487, 22.669], [1.834, 2.288, 19.161], [3.71, 4.328, 23.163], [1.955, 0.809, 20.596], [0.003, 4.61, 21.028], [5.5, 5.797, 20.54], [3.712, 8.141, 24.686], [3.552, 3.49, 19.408], [7.334, 3.452, 18.86], [0.132, 3.396, 19.456], [7.182, 7.1, 20.806], [2.008, 10.18, 18.922], [5.461, 6.992, 24.266], [5.184, 3.669, 15.068], [3.858, 4.547, 21.048], [4.148, 2.226, 17.73], [7.207, 0.443, 24.626], [3.714, 5.696, 24.638], [0.11, 1.862, 20.856], [8.932, 9.955, 19.068], [4.064, 8.695, 17.033], [3.711, 9.576, 23.149], [7.281, 4.492, 20.897], [1.898, 7.625, 19.118], [7.211, 5.696, 24.643], [0.338, 6.124, 17.093], [8.961, 8.462, 22.875], [0.319, 9.821, 20.977], [8.85, 0.83, 20.473], [5.461, 3.212, 22.872], [0.218, 5.697, 24.646], [1.957, 1.738, 24.258], [1.893, 4.708, 18.78], [5.454, 0.492, 20.58], [7.413, 8.534, 19.37], [5.402, 4.293, 19.024], [0.212, 9.578, 23.151], [0.206, 0.443, 24.626], [8.963, 6.995, 24.272], [0.364, 8.788, 19.212], [7.21, 4.33, 23.168], [3.64, 9.832, 20.948], [3.708, 2.886, 24.687], [0.215, 8.141, 24.685], [0.726, 4.069, 12.072], [3.745, 2.938, 13.65], [8.491, 6.312, 15.458], [9.875, 7.486, 16.309], [0.275, 7.578, 14.658], [1.493, 1.034, 16.759], [9.064, 2.22, 18.894], [5.404, 0.248, 15.633], [5.215, 2.073, 16.273], [6.882, 2.306, 17.061], [3.326, 2.044, 15.19], [8.968, 4.714, 18.922], [6.95, 6.547, 16.718], [5.621, 9.652, 19.084], [1.613, 8.875, 12.332], [4.526, 9.051, 15.274], [3.068, 7.56, 14.642], [2.678, 5.104, 16.325], [9.383, 7.457, 19.554], [2.975, 10.021, 14.866], [8.799, 3.71, 15.418], [0.391, 10.342, 14.656], [5.513, 6.98, 15.5], [1.464, 9.01, 14.199], [8.141, 8.077, 17.165]]}, "structure_after_r2SCAN": {"cell_angstrom": [10.5, 10.5, 30.0], "elements": "Si O O Si O O O O O O O O O O Si O O O O Si O Si O Si O O O Si O O Si O Si Si O O O O O Si O O Si Si Si Si Si O O O O O O Si Si O O O Si Si Si Si O O O O O O Si Si O O O O O Hf O O Hf Hf O O O Hf Hf O Hf O Hf O O Hf O O O O O O O O O O Hf Hf O Hf O Hf Hf Hf O O Hf O O O O O O O O Hf O O O O O O Hf O O Hf O Hf Hf O Hf O Hf Hf Hf O O O O Ta O Ta O Ba O O Ta O O O Ta O O Ta O O O O Ba O O Ta O", "tags": "0110000011001011011111110101001001100110111010111110011011000011000001101222211212122212221112222212212111211111211122111211212112221111222121221111111111111111111111111", "positions_angstrom": [[5.218, 5.362, 8.073], [9.866, 7.778, 11.822], [8.723, 3.566, 9.367], [4.324, 3.213, 6.184], [1.137, 1.319, 6.0], [6.629, 0.207, 6.202], [0.399, 10.289, 8.154], [4.559, 6.758, 7.514], [1.795, 6.403, 11.395], [0.826, 3.385, 17.054], [2.836, 3.386, 5.542], [2.194, 7.564, 6.73], [1.046, 8.425, 9.925], [7.838, 1.337, 8.319], [2.192, 2.455, 9.403], [7.953, 5.975, 9.95], [4.456, 1.588, 6.313], [9.081, 9.245, 9.858], [5.745, 6.984, 11.438], [9.018, 1.25, 12.255], [5.432, 5.262, 9.641], [4.078, 10.174, 9.434], [3.178, 1.108, 9.522], [6.596, 2.916, 11.921], [0.028, 6.51, 5.581], [9.111, 10.175, 12.527], [10.154, 7.907, 7.735], [0.971, 7.805, 11.408], [5.563, 3.87, 5.308], [4.366, 4.037, 7.606], [1.059, 2.49, 12.012], [4.326, 9.26, 6.361], [7.028, 4.199, 6.01], [9.144, 5.097, 9.192], [6.713, 4.544, 11.867], [3.38, 8.829, 8.726], [7.637, 2.713, 6.218], [4.753, 9.561, 10.809], [3.428, 4.681, 13.572], [1.472, 2.885, 6.278], [2.475, 3.998, 10.056], [7.227, 8.91, 11.54], [5.667, 8.593, 11.829], [0.607, 7.782, 6.411], [1.348, 4.961, 10.806], [0.201, 0.11, 6.532], [8.808, 8.983, 11.449], [5.252, 2.348, 12.56], [10.34, 1.905, 12.892], [7.802, 2.212, 12.81], [5.284, 8.796, 13.373], [1.792, 2.91, 7.87], [9.182, 0.542, 6.221], [6.512, 5.74, 10.748], [8.04, 2.158, 9.64], [9.522, 5.233, 7.631], [6.629, 2.379, 10.398], [1.014, 2.003, 10.455], [10.381, 8.952, 8.967], [7.81, 1.194, 6.718], [5.103, 0.162, 6.754], [3.623, 8.076, 7.3], [0.068, 5.355, 9.897], [8.981, 1.358, 10.656], [5.194, 0.178, 8.362], [0.514, 9.245, 5.697], [6.644, 5.122, 7.305], [0.252, 3.848, 5.805], [9.777, 5.136, 6.044], [1.694, 4.716, 17.392], [2.451, 2.119, 12.704], [8.309, 4.967, 5.322], [0.532, 8.771, 17.192], [5.794, 8.267, 22.991], [5.795, 5.548, 22.807], [2.297, 6.802, 24.389], [2.296, 5.548, 22.807], [7.371, 4.635, 17.17], [9.203, 5.652, 20.738], [5.792, 1.547, 24.38], [7.598, 9.676, 21.156], [4.042, 0.254, 24.745], [6.551, 6.843, 18.481], [7.543, 9.384, 23.277], [0.544, 4.139, 23.295], [2.291, 3.022, 22.998], [3.908, 8.475, 19.245], [7.541, 2.694, 24.814], [9.291, 1.547, 24.383], [9.294, 3.025, 23.002], [7.247, 1.628, 20.253], [4.098, 5.738, 15.105], [4.228, 1.635, 20.596], [7.543, 7.948, 24.811], [2.287, 0.298, 22.794], [9.298, 5.553, 22.813], [9.291, 0.3, 22.794], [2.296, 8.269, 22.991], [4.638, 7.067, 20.333], [0.542, 2.693, 24.816], [5.792, 0.296, 22.793], [2.152, 2.112, 19.302], [4.044, 4.137, 23.287], [2.28, 0.622, 20.726], [0.321, 4.419, 21.14], [5.802, 5.609, 20.686], [4.045, 7.95, 24.81], [3.863, 3.317, 19.534], [7.629, 3.279, 19.018], [0.439, 3.202, 19.585], [7.5, 6.899, 20.871], [2.331, 10.003, 19.044], [5.795, 6.8, 24.39], [5.373, 3.585, 15.101], [4.17, 4.355, 21.171], [4.393, 2.141, 17.762], [7.541, 0.252, 24.75], [4.047, 5.505, 24.762], [0.423, 1.664, 20.967], [9.258, 9.77, 19.164], [4.344, 8.576, 17.137], [4.045, 9.385, 23.273], [7.603, 4.301, 21.005], [2.222, 7.441, 19.171], [7.545, 5.505, 24.767], [0.634, 5.939, 17.142], [9.295, 8.271, 22.999], [0.649, 9.62, 21.084], [9.172, 0.629, 20.589], [5.794, 3.021, 22.996], [0.552, 5.506, 24.77], [2.291, 1.547, 24.382], [2.181, 4.541, 18.913], [5.781, 0.298, 20.714], [7.726, 8.351, 19.47], [5.712, 4.127, 19.154], [0.546, 9.387, 23.275], [0.539, 0.252, 24.75], [9.297, 6.804, 24.395], [0.687, 8.607, 19.31], [7.544, 4.139, 23.292], [3.967, 9.645, 21.059], [4.042, 2.694, 24.811], [0.549, 7.95, 24.809], [0.813, 4.093, 12.065], [3.877, 2.875, 13.732], [8.761, 6.139, 15.558], [10.151, 7.32, 16.399], [0.437, 7.508, 14.693], [1.786, 0.869, 16.913], [9.366, 2.032, 19.001], [5.626, 0.139, 15.682], [5.458, 1.985, 16.312], [7.112, 2.183, 17.122], [3.542, 1.907, 15.238], [9.266, 4.53, 19.024], [7.2, 6.41, 16.791], [5.943, 9.476, 19.202], [1.742, 8.83, 12.388], [4.731, 8.946, 15.377], [3.247, 7.45, 14.766], [3.004, 4.992, 16.479], [9.729, 7.261, 19.668], [3.154, 9.896, 15.029], [9.107, 3.545, 15.654], [0.603, 10.283, 14.697], [5.765, 6.883, 15.543], [1.652, 8.925, 14.279], [8.45, 7.89, 17.276]]}, "run_times": ["melt and quench of 2 cells with the learned potential PET-MAD, 64 runs (169 atoms): 2,035 to 5,130 s each on 4 vCPUs (AMD EPYC, Intel Xeon).", "r²SCAN relaxation, 128 runs (169 atoms): 124 to 1,449 s each on 16 vCPUs (AMD EPYC, Intel Xeon).", "HSE06 single point, 4 runs (169 atoms): 440 to 736 s each on 16 vCPUs (AMD EPYC, Intel Xeon)."]}